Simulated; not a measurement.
{"formula": "BaTiO3", "space_group": "Pm-3m", "property": "effective masses", "method": {"name": "r²SCAN without spin–orbit coupling or phonons, as the bare bands' conductivity masses, averaged over each edge's carriers at 300 K", "program": "The DFT code and BoltzTraP2 26.3.1", "known_error": "In our tests against HSE06 with spin–orbit coupling, r²SCAN's mean masses were 8% off for the electrons of 12 semiconductors and 13% off for the holes of nine, which were mostly too light."}, "notes": ["The distance to the next band is the least at one k-point, among the states within 0.1 eV of the edge.", "The remaining notes are on the crystal's structure and ground state.", "A measured crystal that otherwise matches it is reported with a distortion to a lower symmetry, which the calculated one lacks.", "The crystal lies 9 meV per atom above another structure of this formula, a measured one (COD 9016624) in space group R3m.", "A real form can lie above another if it is made at high pressure or temperature. DFT can also misrank two forms, as r²SCAN puts rutile above anatase, and hcp Co above bcc.", "The gap in r²SCAN is typically 20 to 30% too narrow, by our tests."], "values": {"electron_mass_mₑ": 0.73, "electron_density_of_states_mass_mₑ": 2.6, "effective_density_of_conduction_states_at_300_K_per_cm3": 1.1e+20, "conduction_bottom_at": "Γ", "distance_to_the_next_conduction_band_eV": 0.0, "hole_mass_mₑ": 2.0, "hole_density_of_states_mass_mₑ": 6.7, "effective_density_of_valence_states_at_300_K_per_cm3": 4.3e+20, "valence_top_at": "R", "distance_to_the_next_valence_band_eV": 0.0}, "measured": ["Measured on BaTiO3 (P4mm): electron mass 6.5 m_e.", "Measured on BaTiO3 (P4mm): electron mass 6.5 m_e (n-type).", "Measured on BaTiO3 (phase not stated): electron mass 10 m_e (smallest effective mass, slightly oxygen-deficient)."], "structure": {"cell": {"a": 3.994}, "sites": [["Ba", "1a", 0, 0, 0], ["Ti", "1b", 0.5, 0.5, 0.5], ["O", "3c", 0, 0.5, 0.5]], "relaxed_in": "r²SCAN", "starting_structure": "a guess, made by putting other elements into a known structure and scaling its cell"}, "ground_state": {"method": "r²SCAN", "program": "dft", "energy_above_hull_meV_per_atom": 9, "magnetic_order": "none"}, "notes_on_the_results": {"notes": ["Three bands meet at the conduction bottom, to within 5 meV.", "Three bands meet at the valence top, to within 5 meV.", "The remaining notes are on the crystal's structure and ground state.", "The crystal's relaxation began in space group I4/mcm with 10 atoms in the primitive cell, and ended within 0.03 Å of the higher symmetry of space group Pm-3m."]}, "run_times": {"this_property": ["r²SCAN single point with band energies, 6 runs (5 atoms, 128 k-points): from 5 s (bands at 44 k-points) to 11 s (bands at 320 k-points) on 4 vCPUs (AMD EPYC), summing to 49 s.", "BoltzTraP2, band interpolation and Boltzmann transport (5 atoms, 6 bands, 533 irreducible k-points): 27 s on 4 vCPUs (AMD EPYC).", "Together these used 5.1 vCPU-minutes."]}}